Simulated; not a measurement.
{"formula": "La3MgFe8", "space_group": "R3m", "property": "magnetic moments under pressure", "method": {"name": "r²SCAN, from cells of slightly less and more volume with the shape and atoms relaxed, at 0 K", "program": "dft", "known_error": "In our tests of r²SCAN on three strongly magnetic metals, the net moment's fall with pressure was within 12% of the measured one in two of them, but three times too small in YFe₂, and in 29 crystals whose d ln m/d ln V was 1 or more, another meta-GGA found no magnetic order in half, and typically differed by a factor of two in the rest."}, "notes": ["The remaining notes are on the crystal's structure and ground state.", "r²SCAN puts the magnetic metals Cr, Fe and Co too low in energy beside many of their compounds, so one that has been made can seem unstable, most of all where that element is among its competing phases.", "r²SCAN can give a metal moments that are too large, or that the real one lacks, and can choose the wrong order."], "values": {"log_moment_slope_with_log_volume": 0.73, "hydrostatic_bulk_modulus_GPa": 82.2}, "structure": {"cell": {"a": 5.247, "c": 25.749}, "sites": [["La", "3a", 0, 0, 0], ["La", "3a", 0, 0, 0.1279], ["La", "3a", 0, 0, 0.5064], ["Mg", "3a", 0, 0, 0.6297], ["Fe", "3a", 0, 0, 0.316], ["Fe", "3a", 0, 0, 0.8158], ["Fe", "9b", 0.1686, 0.8314, 0.397], ["Fe", "9b", 0.1675, 0.8325, 0.9023]], "relaxed_in": "r²SCAN", "starting_structure": "a guess, made by putting other elements into a known structure and scaling its cell"}, "ground_state": {"method": "r²SCAN", "program": "dft", "energy_above_hull_meV_per_atom": 229, "magnetic_order": "ferromagnetic"}, "notes_on_the_results": {"notes": ["With 2% less and more volume (steps of 0.02 in ln V), and the shape and atoms relaxed, in the same magnetic order, the pressure changes by +1.72 and −1.57 GPa, which is a bulk modulus of 82.2 GPa. Each 1% of volume changes a by 0.34% and c by 0.32%.", "The integral of the spin density's size, which is 2.12 μB per atom, changes by −1.48% when squeezed and by +1.45% when stretched, so d ln m/d ln V is 0.73. The net moment changes by −0.139 and +0.149 μB per formula unit."]}, "run_times": {"this_property": ["r²SCAN relaxation in a fixed cell, 5 runs (12 atoms, 500 k-points, spin-polarised): from 27 s to 95 s (both of those: 3 steps) on 16 vCPUs, summing to 4.6 min."]}}